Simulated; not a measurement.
{"formula": "CuTa2O6", "space_group": "Pmmm", "property": "infrared spectrum", "method": {"name": "r²SCAN, from the harmonic vibrations at Γ and the Born charges, with those charges from Berry phases, and with the electronic permittivity in HSE06", "program": "dft", "known_error": "In our tests of r²SCAN on 200 measured infrared and Raman lines of 41 crystals, half of the frequencies were within 1.6% and nine in ten within 7%, soft ones worst, but no intensity was compared with a measurement; none of those tests was on a magnet."}, "notes": ["In our tests HSE06's electronic permittivity was 5% below the measured one in MnO, and 7 to 25% below PBEsol+U's in four oxides.", "By symmetry, the optical modes are 15Ag + 11B1g + 11B2g + 11B3g, seen in Raman spectra alone; 16B1u + 16B2u + 16B3u, seen in infrared spectra alone; and 9Au, seen in neither.", "Only a few kinds of bond are examined in naming a mode's motion, so it may also stretch others.", "The lines are at their harmonic, transverse frequencies. Stability away from Γ wasn't calculated. Intensities are areas, averaged over directions and for a mole of the formula as it's written. A relative one has the largest as 100, and is null where symmetry forbids the line. Brackets give the direction of the field that is absorbed. Only the main shares of the kinetic energy are given.", "The values leave out spin–orbit coupling.", "The remaining notes are on the crystal's structure and ground state.", "r²SCAN can choose the wrong magnetic order, or give one to a crystal that really has none."], "caution": "Some of these results are doubtful; see the notes after them.", "structure": {"cell": {"a": 7.483, "b": 7.516, "c": 7.552}, "sites": [["Cu", "1a", 0, 0, 0], ["Cu", "1b", 0.5, 0, 0], ["Cu", "1c", 0, 0, 0.5], ["Cu", "1f", 0.5, 0.5, 0], ["Ta", "8A", 0.2522, 0.255, 0.2535], ["O", "4u", 0, 0.1876, 0.1817], ["O", "4v", 0.5, 0.2874, 0.3104], ["O", "4w", 0.3118, 0, 0.1828], ["O", "4x", 0.1948, 0.5, 0.2932], ["O", "4y", 0.3131, 0.3164, 0], ["O", "4z", 0.1873, 0.1811, 0.5]], "relaxed_in": "r²SCAN", "starting_structure": "a calculated one from the Open Quantum Materials Database"}, "values": {"infrared_active_lines": 48, "strongest_line_cm-1": 450, "its_intensity_km_per_mol": 1116, "total_intensity_km_per_mol": 15906, "highest_polar_longitudinal_frequency_cm-1": 941, "lines": [{"frequency_cm-1": 24, "symmetry": "Au", "relative_intensity": null, "raman_active": false, "kinetic_energy": "Ta 99%"}, {"frequency_cm-1": 27, "symmetry": "B1g", "relative_intensity": null, "raman_active": true, "kinetic_energy": "Ta 96%"}, {"frequency_cm-1": 36, "symmetry": "B2g", "relative_intensity": null, "raman_active": true, "kinetic_energy": "Ta 93%"}, {"frequency_cm-1": 49, "symmetry": "B3g", "relative_intensity": null, "raman_active": true, "kinetic_energy": "Ta 95%"}, {"frequency_cm-1": 55, "symmetry": "Au", "relative_intensity": null, "raman_active": false, "kinetic_energy": "Ta 99%"}, {"frequency_cm-1": 61, "symmetry": "B3g", "relative_intensity": null, "raman_active": true, "kinetic_energy": "Ta 98%"}, {"frequency_cm-1": 69, "symmetry": "B2g", "relative_intensity": null, "raman_active": true, "kinetic_energy": "Ta 98%"}, {"frequency_cm-1": 70, "symmetry": "Au", "relative_intensity": null, "raman_active": false, "kinetic_energy": "Ta 99%"}, {"frequency_cm-1": 72, "symmetry": "B1g", "relative_intensity": null, "raman_active": true, "kinetic_energy": "Ta 98%"}, {"frequency_cm-1": 104, "symmetry": "B2u (∥ b)", "relative_intensity": 89, "raman_active": false, "kinetic_energy": "Ta 53%, Cu 24%, O 23%"}, {"frequency_cm-1": 105, "symmetry": "B3u (∥ a)", "relative_intensity": 71, "raman_active": false, "kinetic_energy": "Ta 53%, Cu 27%, O 20%"}, {"frequency_cm-1": 105, "symmetry": "B1u (∥ c)", "relative_intensity": 81, "raman_active": false, "kinetic_energy": "Ta 52%, O 29%, Cu 19%"}, {"frequency_cm-1": 134, "symmetry": "B1u (∥ c)", "relative_intensity": 3, "raman_active": false, "kinetic_energy": "O 41%, Cu 33%, Ta 26%"}, {"frequency_cm-1": 137, "symmetry": "B3u (∥ a)", "relative_intensity": 0, "raman_active": false, "kinetic_energy": "Cu 78%, Ta 16%"}, {"frequency_cm-1": 139, "symmetry": "B2u (∥ b)", "relative_intensity": 9, "raman_active": false, "kinetic_energy": "Cu 62%, Ta 25%"}, {"frequency_cm-1": 141, "symmetry": "B1u (∥ c)", "relative_intensity": 11, "raman_active": false, "kinetic_energy": "Cu 86%"}, {"frequency_cm-1": 145, "symmetry": "B3u (∥ a)", "relative_intensity": 31, "raman_active": false, "kinetic_energy": "Cu 48%, Ta 26%, O 25%"}, {"frequency_cm-1": 151, "symmetry": "B1u (∥ c)", "relative_intensity": 6, "raman_active": false, "kinetic_energy": "Cu 91%"}, {"frequency_cm-1": 154, "symmetry": "B3g", "relative_intensity": null, "raman_active": true, "kinetic_energy": "O 73%, Ta 27%"}, {"frequency_cm-1": 156, "symmetry": "B2u (∥ b)", "relative_intensity": 0, "raman_active": false, "kinetic_energy": "Cu 73%, Ta 17%"}, {"frequency_cm-1": 161, "symmetry": "B2g", "relative_intensity": null, "raman_active": true, "kinetic_energy": "O 86%"}, {"frequency_cm-1": 170, "symmetry": "Ag", "relative_intensity": null, "raman_active": true, "kinetic_energy": "Ta 50%, O 50%"}, {"frequency_cm-1": 179, "symmetry": "B2g", "relative_intensity": null, "raman_active": true, "kinetic_energy": "Ta 53%, O 47%"}, {"frequency_cm-1": 186, "symmetry": "B3g", "relative_intensity": null, "raman_active": true, "kinetic_energy": "O 64%, Ta 36%"}, {"frequency_cm-1": 193, "symmetry": "Ag", "relative_intensity": null, "raman_active": true, "kinetic_energy": "Ta 60%, O 40%"}, {"frequency_cm-1": 193, "symmetry": "B1g", "relative_intensity": null, "raman_active": true, "kinetic_energy": "O 75%, Ta 25%"}, {"frequency_cm-1": 199, "symmetry": "B1u (∥ c)", "relative_intensity": 14, "raman_active": false, "kinetic_energy": "O 67%, Cu 26%"}, {"frequency_cm-1": 201, "symmetry": "B3u (∥ a)", "relative_intensity": 0, "raman_active": false, "kinetic_energy": "Cu 55%, O 39%"}, {"frequency_cm-1": 204, "symmetry": "Ag", "relative_intensity": null, "raman_active": true, "kinetic_energy": "O 56%, Ta 44%"}, {"frequency_cm-1": 213, "symmetry": "B2u (∥ b)", "relative_intensity": 43, "raman_active": false, "kinetic_energy": "O 46%, Cu 35%, Ta 19%"}, {"frequency_cm-1": 214, "symmetry": "B3u (∥ a)", "relative_intensity": 42, "raman_active": false, "kinetic_energy": "O 54%, Cu 29%, Ta 17%"}, {"frequency_cm-1": 216, "symmetry": "B2u (∥ b)", "relative_intensity": 7, "raman_active": false, "kinetic_energy": "Cu 63%, O 23%"}, {"frequency_cm-1": 217, "symmetry": "B1g", "relative_intensity": null, "raman_active": true, "kinetic_energy": "Ta 69%, O 31%"}, {"frequency_cm-1": 225, "symmetry": "B1u (∥ c)", "relative_intensity": 5, "raman_active": false, "kinetic_energy": "O 35%, Ta 35%, Cu 29%"}, {"frequency_cm-1": 232, "symmetry": "B3u (∥ a)", "relative_intensity": 33, "raman_active": false, "kinetic_energy": "Cu 42%, O 31%, Ta 27%"}, {"frequency_cm-1": 245, "symmetry": "B1u (∥ c)", "relative_intensity": 2, "raman_active": false, "kinetic_energy": "O 51%, Cu 36%"}, {"frequency_cm-1": 247, "symmetry": "B2u (∥ b)", "relative_intensity": 47, "raman_active": false, "kinetic_energy": "O 57%, Cu 30%"}, {"frequency_cm-1": 248, "symmetry": "Ag", "relative_intensity": null, "raman_active": true, "kinetic_energy": "Ta 59%, O 41%"}, {"frequency_cm-1": 258, "symmetry": "B2u (∥ b)", "relative_intensity": 46, "raman_active": false, "kinetic_energy": "O 56%, Ta 38%"}, {"frequency_cm-1": 266, "symmetry": "B3u (∥ a)", "relative_intensity": 1, "raman_active": false, "kinetic_energy": "O 42%, Ta 32%, Cu 26%"}, {"frequency_cm-1": 268, "symmetry": "B1u (∥ c)", "relative_intensity": 31, "raman_active": false, "kinetic_energy": "O 66%, Cu 25%"}, {"frequency_cm-1": 271, "symmetry": "Ag", "relative_intensity": null, "raman_active": true, "kinetic_energy": "O 80%, Ta 20%"}, {"frequency_cm-1": 280, "symmetry": "B3g", "relative_intensity": null, "raman_active": true, "kinetic_energy": "O 97%"}, {"frequency_cm-1": 283, "symmetry": "B2g", "relative_intensity": null, "raman_active": true, "kinetic_energy": "O 99%"}, {"frequency_cm-1": 285, "symmetry": "B1g", "relative_intensity": null, "raman_active": true, "kinetic_energy": "O 100%"}, {"frequency_cm-1": 289, "symmetry": "B3u (∥ a)", "relative_intensity": 33, "raman_active": false, "kinetic_energy": "O 81%"}, {"frequency_cm-1": 291, "symmetry": "B2u (∥ b)", "relative_intensity": 21, "raman_active": false, "kinetic_energy": "O 73%, Cu 25%"}, {"frequency_cm-1": 292, "symmetry": "B1u (∥ c)", "relative_intensity": 34, "raman_active": false, "kinetic_energy": "O 73%, Ta 20%"}, {"frequency_cm-1": 316, "symmetry": "Ag", "relative_intensity": null, "raman_active": true, "kinetic_energy": "O 97%"}, {"frequency_cm-1": 320, "symmetry": "B2u (∥ b)", "relative_intensity": 0, "raman_active": false, "kinetic_energy": "O 49%, Cu 29%, Ta 23%"}, {"frequency_cm-1": 323, "symmetry": "B3u (∥ a)", "relative_intensity": 61, "raman_active": false, "kinetic_energy": "O 55%, Cu 34%"}, {"frequency_cm-1": 328, "symmetry": "B1g", "relative_intensity": null, "raman_active": true, "kinetic_energy": "O 90%", "motion": "stretches Ta–O and Cu–O"}, {"frequency_cm-1": 331, "symmetry": "B2g", "relative_intensity": null, "raman_active": true, "kinetic_energy": "O 68%, Ta 32%"}, {"frequency_cm-1": 332, "symmetry": "Ag", "relative_intensity": null, "raman_active": true, "kinetic_energy": "O 95%"}, {"frequency_cm-1": 335, "symmetry": "B3g", "relative_intensity": null, "raman_active": true, "kinetic_energy": "O 62%, Ta 38%"}, {"frequency_cm-1": 350, "symmetry": "B2u (∥ b)", "relative_intensity": 13, "raman_active": false, "kinetic_energy": "O 87%"}, {"frequency_cm-1": 353, "symmetry": "B1u (∥ c)", "relative_intensity": 16, "raman_active": false, "kinetic_energy": "O 74%"}, {"frequency_cm-1": 361, "symmetry": "B3u (∥ a)", "relative_intensity": 8, "raman_active": false, "kinetic_energy": "O 76%"}, {"frequency_cm-1": 394, "symmetry": "B1u (∥ c)", "relative_intensity": 10, "raman_active": false, "kinetic_energy": "O 78%, Ta 19%"}, {"frequency_cm-1": 395, "symmetry": "B2g", "relative_intensity": null, "raman_active": true, "kinetic_energy": "O 93%"}, {"frequency_cm-1": 396, "symmetry": "B3u (∥ a)", "relative_intensity": 32, "raman_active": false, "kinetic_energy": "O 85%"}, {"frequency_cm-1": 397, "symmetry": "Ag", "relative_intensity": null, "raman_active": true, "kinetic_energy": "O 92%"}, {"frequency_cm-1": 398, "symmetry": "B2u (∥ b)", "relative_intensity": 14, "raman_active": false, "kinetic_energy": "O 76%, Ta 22%"}, {"frequency_cm-1": 402, "symmetry": "B3g", "relative_intensity": null, "raman_active": true, "kinetic_energy": "O 98%"}, {"frequency_cm-1": 406, "symmetry": "B1u (∥ c)", "relative_intensity": 0, "raman_active": false, "kinetic_energy": "O 81%, Ta 18%"}, {"frequency_cm-1": 408, "symmetry": "Ag", "relative_intensity": null, "raman_active": true, "kinetic_energy": "O 93%"}, {"frequency_cm-1": 424, "symmetry": "B1g", "relative_intensity": null, "raman_active": true, "kinetic_energy": "O 100%", "motion": "stretches Cu–O"}, {"frequency_cm-1": 429, "symmetry": "B3u (∥ a)", "relative_intensity": 68, "raman_active": false, "kinetic_energy": "O 87%", "motion": "stretches Cu–O and Ta–O"}, {"frequency_cm-1": 432, "symmetry": "Ag", "relative_intensity": null, "raman_active": true, "kinetic_energy": "O 92%"}, {"frequency_cm-1": 437, "symmetry": "Au", "relative_intensity": null, "raman_active": false, "kinetic_energy": "O 100%", "motion": "stretches Ta–O"}, {"frequency_cm-1": 438, "symmetry": "B1u (∥ c)", "relative_intensity": 74, "raman_active": false, "kinetic_energy": "O 89%", "motion": "stretches Cu–O"}, {"frequency_cm-1": 450, "symmetry": "B2u (∥ b)", "relative_intensity": 100, "raman_active": false, "kinetic_energy": "O 90%", "motion": "stretches Cu–O"}, {"frequency_cm-1": 450, "symmetry": "Ag", "relative_intensity": null, "raman_active": true, "kinetic_energy": "O 79%, Ta 21%"}, {"frequency_cm-1": 472, "symmetry": "B1g", "relative_intensity": null, "raman_active": true, "kinetic_energy": "O 100%", "motion": "stretches Ta–O"}, {"frequency_cm-1": 472, "symmetry": "B2u (∥ b)", "relative_intensity": 21, "raman_active": false, "kinetic_energy": "O 88%", "motion": "stretches Cu–O"}, {"frequency_cm-1": 475, "symmetry": "B3u (∥ a)", "relative_intensity": 10, "raman_active": false, "kinetic_energy": "O 90%", "motion": "stretches Cu–O"}, {"frequency_cm-1": 477, "symmetry": "B2g", "relative_intensity": null, "raman_active": true, "kinetic_energy": "O 99%", "motion": "stretches Ta–O"}, {"frequency_cm-1": 487, "symmetry": "B3g", "relative_intensity": null, "raman_active": true, "kinetic_energy": "O 100%", "motion": "stretches Ta–O"}, {"frequency_cm-1": 495, "symmetry": "Au", "relative_intensity": null, "raman_active": false, "kinetic_energy": "O 99%", "motion": "stretches Ta–O"}, {"frequency_cm-1": 510, "symmetry": "B1u (∥ c)", "relative_intensity": 1, "raman_active": false, "kinetic_energy": "O 94%", "motion": "stretches Cu–O"}, {"frequency_cm-1": 515, "symmetry": "Au", "relative_intensity": null, "raman_active": false, "kinetic_energy": "O 99%", "motion": "stretches Ta–O"}, {"frequency_cm-1": 519, "symmetry": "B3u (∥ a)", "relative_intensity": 21, "raman_active": false, "kinetic_energy": "O 95%", "motion": "stretches Cu–O"}, {"frequency_cm-1": 519, "symmetry": "B2u (∥ b)", "relative_intensity": 4, "raman_active": false, "kinetic_energy": "O 93%", "motion": "stretches Cu–O"}, {"frequency_cm-1": 520, "symmetry": "B3g", "relative_intensity": null, "raman_active": true, "kinetic_energy": "O 99%", "motion": "stretches Ta–O"}, {"frequency_cm-1": 528, "symmetry": "Ag", "relative_intensity": null, "raman_active": true, "kinetic_energy": "O 94%", "motion": "stretches Cu–O"}, {"frequency_cm-1": 531, "symmetry": "B1g", "relative_intensity": null, "raman_active": true, "kinetic_energy": "O 100%", "motion": "stretches Ta–O"}, {"frequency_cm-1": 537, "symmetry": "B2g", "relative_intensity": null, "raman_active": true, "kinetic_energy": "O 99%", "motion": "stretches Ta–O"}, {"frequency_cm-1": 543, "symmetry": "B1u (∥ c)", "relative_intensity": 91, "raman_active": false, "kinetic_energy": "O 98%", "motion": "stretches Ta–O"}, {"frequency_cm-1": 544, "symmetry": "B2u (∥ b)", "relative_intensity": 77, "raman_active": false, "kinetic_energy": "O 98%", "motion": "stretches Ta–O"}, {"frequency_cm-1": 545, "symmetry": "Ag", "relative_intensity": null, "raman_active": true, "kinetic_energy": "O 96%", "motion": "stretches Cu–O"}, {"frequency_cm-1": 549, "symmetry": "B3u (∥ a)", "relative_intensity": 72, "raman_active": false, "kinetic_energy": "O 97%", "motion": "stretches Ta–O"}, {"frequency_cm-1": 568, "symmetry": "Ag", "relative_intensity": null, "raman_active": true, "kinetic_energy": "O 96%", "motion": "stretches Cu–O"}, {"frequency_cm-1": 576, "symmetry": "Ag", "relative_intensity": null, "raman_active": true, "kinetic_energy": "O 98%", "motion": "stretches Cu–O"}, {"frequency_cm-1": 614, "symmetry": "Au", "relative_intensity": null, "raman_active": false, "kinetic_energy": "O 100%", "motion": "stretches Ta–O"}, {"frequency_cm-1": 624, "symmetry": "B3g", "relative_intensity": null, "raman_active": true, "kinetic_energy": "O 100%", "motion": "stretches Ta–O"}, {"frequency_cm-1": 629, "symmetry": "B2g", "relative_intensity": null, "raman_active": true, "kinetic_energy": "O 100%", "motion": "stretches Ta–O"}, {"frequency_cm-1": 639, "symmetry": "Au", "relative_intensity": null, "raman_active": false, "kinetic_energy": "O 100%", "motion": "stretches Ta–O"}, {"frequency_cm-1": 646, "symmetry": "B1g", "relative_intensity": null, "raman_active": true, "kinetic_energy": "O 100%", "motion": "stretches Ta–O"}, {"frequency_cm-1": 787, "symmetry": "B1u (∥ c)", "relative_intensity": 0, "raman_active": false, "kinetic_energy": "O 99%", "motion": "stretches Ta–O"}, {"frequency_cm-1": 862, "symmetry": "B3u (∥ a)", "relative_intensity": 28, "raman_active": false, "kinetic_energy": "O 99%", "motion": "stretches Ta–O"}, {"frequency_cm-1": 864, "symmetry": "B2u (∥ b)", "relative_intensity": 42, "raman_active": false, "kinetic_energy": "O 99%", "motion": "stretches Ta–O"}, {"frequency_cm-1": 874, "symmetry": "B2g", "relative_intensity": null, "raman_active": true, "kinetic_energy": "O 100%", "motion": "stretches Ta–O"}, {"frequency_cm-1": 875, "symmetry": "B3g", "relative_intensity": null, "raman_active": true, "kinetic_energy": "O 100%", "motion": "stretches Ta–O"}, {"frequency_cm-1": 911, "symmetry": "B1g", "relative_intensity": null, "raman_active": true, "kinetic_energy": "O 100%", "motion": "stretches Ta–O"}, {"frequency_cm-1": 923, "symmetry": "Au", "relative_intensity": null, "raman_active": false, "kinetic_energy": "O 100%", "motion": "stretches Ta–O"}]}, "ground_state": {"method": "r²SCAN", "program": "dft", "energy_above_hull_meV_per_atom": 2, "magnetic_order": "ferrimagnetic", "kind_of_order_is_decided_in_this_method": false}, "notes_on_the_results": {"notes": ["The second strongest line, at 543 cm⁻¹, is 91% as strong as the strongest, so a small error could make them change places.", "The Born charges, as means over directions and each element's atoms, are 1.94 for Cu, 7.89 for Ta and −2.95 for O. A line's dipole needn't follow from the mean Born charges, since their principal values run from 0.90 to 2.61 for Cu and from −6.75 to −1.08 for O.", "The remaining notes are on the crystal's structure and ground state.", "The magnetic order is undecided, since the lowest states are too close to rank with confidence. Its opposed Cu moments are equal, as in an antiferromagnet, and it counts as ferrimagnetic only because no symmetry relates their sites.", "Without a U, the gap in r²SCAN of a compound with moments on an open d shell can be several times too narrow."]}, "run_times": {"this_property": ["r²SCAN finite-difference Γ-point phonons with their ground state (36 atoms, 54 k-points, spin-polarised): 16 min on 16 vCPUs (AMD EPYC).", "r²SCAN single point with Berry-phase polarisation, 39 runs (36 atoms, 5×5×5 k-mesh, spin-polarised): 30 s to 1.9 min each on 16 vCPUs (AMD EPYC), summing to 51 min.", "HSE06 single point (36 atoms, 3×3×3 k-mesh, spin-polarised): 82 s on 16 vCPUs (AMD EPYC).", "HSE06 DFPT permittivity and Born charges with their ground state (36 atoms, 3×3×3 k-mesh, further k-points of its own for the field's response, spin-polarised): 13 min on 32 vCPUs (AMD EPYC).", "Together these used 25 vCPU-hours."]}}